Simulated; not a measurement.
{"material": "amorphous Hf₃₁Ti₂₈Al₂₃Y₁₈ oxide", "family": "amorphous high-κ oxides", "design": {"base": "Al", "second": "Hf", "second_percent": 31, "third": "Y", "third_percent": 18, "fourth": "Ti", "fourth_percent": 28, "nitrogen": 0}, "nominal_atomic_percent": {"Al": 8.23, "Hf": 11.09, "O": 64.22, "Ti": 10.02, "Y": 6.44}, "method": "One cell of this glass, which learned potentials quenched from the melt and DFT then relaxed. One cell's values scatter about the glass's. Springs kept the hot anions from pairing. So fast a quench leaves more disorder than a real glass has, and the composition may really crystallise or unmix. VASP then calculated the cells in r²SCAN+rVV10 at one k-point, without spin. A cell counts as relaxed if no force is over 0.15 eV/Å. A learned potential proposes how the ions follow a strain or a field, and directions in which it slides are pinned. That can leave one cell's modulus a fifth too high. The moduli are Voigt's averages, an upper bound. Neighbours are counted within 1.32 times the cation's usual distance to its three nearest anions, and their means are over the cations. The mean bond length averages each kind of bond's median. The formation energy is from the elements' crystals and molecules, whose runs had their own cutoff and k-meshes, with no correction. The electrons' responses are plain r²SCAN's. The spectrum is of independent electrons on a finer mesh, with the empty bands raised by HSE06's shift. Tauc's line is fitted where α is 30,000 to 200,000 per cm, and no gap is given where it ends well below the cells' lowest transitions. The index is at 633 nm, from ε∞ in a finite field, with that spectrum's dispersion.", "check_against_measurements": {"summary": "Against measurements on dense films and bulk glasses of oxides and oxynitrides, this method's mean error, and its root-mean-square error in a change, were: density 1% low and 5% (45 cases); Young's modulus 18% low and 21% (29 cases); index 1% high and 3% (34 cases); dielectric constant κ 3% low and 37% (76 cases); Tauc gap 13% low and 23% (31 cases, and 1 with no value). Over amorphous materials of all sorts, they were 1% high and 2% for 50 bond lengths, and 1% high and 13% for 53 coordination numbers. No formation energy or thermal conductivity was compared.", "properties": {"density": {"bar": "met", "least_change_taken_as_resolved": "12%"}, "Young's modulus": {"bar": "missed, with an error in a change of 21% (23% among films), against a bar of 11% and 64% for predicting no change", "least_change_taken_as_resolved": "26%"}, "refractive index": {"bar": "missed, with an error in a change of 4.1% among films, against a bar of 3.5% and 19% for predicting no change", "least_change_taken_as_resolved": "7%"}, "dielectric constant κ": {"bar": "missed, with an error in a change of 37% (45% among films), against a bar of 15% and 90% for predicting no change", "least_change_taken_as_resolved": "57%"}, "Tauc gap": {"bar": "missed, with an error in a change of 23%, against a bar of 9% and 39% for predicting no change", "least_change_taken_as_resolved": "26%"}, "mean bond length": {"bar": "missed, with an error in a change of 2.7% among films, against a bar of 2% and 22% for predicting no change", "least_change_taken_as_resolved": "4%"}, "mean coordination number": {"bar": "missed, with an error in a change of 13% (15% among films), against a bar of 10% and 69% for predicting no change", "least_change_taken_as_resolved": "17%"}}}, "atoms_in_the_cell": {"Al": 9, "Hf": 11, "O": 66, "Ti": 10, "Y": 7}, "density_g_per_cm3": 5.825, "youngs_modulus_gpa": 131.369, "mean_coordination": 5.784, "mean_bond_length_angstrom": 2.053, "formation_energy_ev_per_atom": -3.545, "bulk_modulus_gpa": 107.584, "shear_modulus_gpa": 50.663, "failures": [], "structure_from_the_learned_potential": {"cubic_cell_side_angstrom": 10.765, "positions_angstrom": {"Al": [[5.459, 10.203, 2.653], [4.198, 1.661, 1.947], [6.259, 5.258, 6.742], [6.941, 6.527, 9.652], [0.534, 6.639, 7.581], [1.697, 4.809, 5.487], [7.146, 9.154, 0.321], [10.41, 1.067, 3.466], [2.823, 1.159, 10.408]], "Hf": [[4.397, 2.613, 6.586], [6.34, 7.489, 4.13], [7.644, 5.361, 1.907], [4.262, 4.747, 3.794], [7.363, 3.215, 4.272], [2.443, 10.027, 2.813], [0.98, 6.419, 2.899], [7.495, 1.174, 1.309], [1.152, 3.614, 8.687], [5.501, 3.299, 9.63], [8.789, 2.989, 7.297]], "O": [[2.473, 6.136, 4.552], [9.37, 2.491, 4.099], [8.633, 4.988, 3.715], [9.188, 0.531, 2.262], [2.428, 4.724, 9.869], [7.869, 4.543, 6.155], [1.402, 7.935, 6.788], [3.742, 3.197, 2.645], [0.395, 4.878, 1.799], [5.495, 3.54, 5.111], [6.853, 1.749, 3.12], [8.767, 0.91, 7.644], [7.644, 2.041, 5.903], [5.46, 0.66, 1.307], [6.809, 6.485, 7.885], [6.771, 2.915, 0.37], [3.161, 1.092, 5.84], [4.091, 9.414, 6.965], [8.798, 10.175, 4.968], [10.362, 7.455, 4.239], [9.044, 1.729, 10.576], [0.522, 0.917, 5.09], [6.194, 4.544, 2.917], [0.239, 4.882, 4.466], [2.043, 8.066, 2.339], [7.9, 7.333, 5.462], [4.15, 0.458, 3.464], [3.06, 3.779, 5.29], [5.336, 5.371, 10.055], [4.88, 6.728, 2.957], [2.572, 2.62, 7.671], [3.978, 2.503, 0.087], [7.128, 10.63, 10.114], [9.717, 8.991, 7.417], [2.645, 0.809, 1.41], [10.461, 7.354, 1.463], [1.137, 10.658, 7.494], [2.722, 9.346, 4.718], [9.736, 6.347, 6.862], [0.637, 6.942, 9.28], [1.394, 2.19, 10.12], [0.453, 10.119, 3.199], [5.106, 1.786, 8.389], [6.188, 7.887, 10.475], [3.263, 7.439, 10.635], [7.466, 3.353, 8.782], [7.056, 9.722, 2.017], [5.079, 4.266, 7.666], [5.701, 0.605, 6.18], [8.839, 3.684, 1.617], [3.404, 10.532, 9.552], [3.534, 6.989, 8.083], [7.909, 5.432, 10.693], [1.381, 5.158, 7.169], [5.344, 6.218, 5.454], [8.912, 9.089, 0.383], [0.631, 2.398, 2.612], [7.698, 7.227, 2.667], [4.209, 9.12, 1.952], [0.067, 2.73, 7.063], [5.626, 9.301, 4.32], [0.408, 9.381, 10.097], [9.916, 3.931, 9.122], [8.627, 7.496, 9.262], [2.836, 5.614, 2.06], [7.143, 9.425, 7.331]], "Ti": [[8.592, 3.481, 10.374], [8.308, 7.907, 7.454], [10.2, 3.719, 2.997], [10.243, 7.82, 10.464], [1.403, 1.395, 6.599], [7.753, 0.16, 6.219], [9.285, 6.156, 5.104], [3.678, 6.036, 9.546], [4.272, 10.475, 5.423], [3.634, 7.378, 1.668]], "Y": [[3.422, 7.54, 5.976], [2.14, 8.931, 8.794], [5.428, 10.422, 8.536], [0.236, 9.477, 5.623], [9.419, 10.651, 9.446], [2.084, 3.589, 1.179], [9.247, 9.09, 2.606]]}}, "structure_relaxed_by_dft": {"cubic_cell_side_angstrom": 10.755, "positions_angstrom": {"Al": [[5.459, 10.199, 2.655], [4.196, 1.663, 1.947], [6.259, 5.249, 6.727], [6.938, 6.519, 9.639], [0.527, 6.63, 7.58], [1.693, 4.796, 5.486], [7.137, 9.136, 0.329], [10.398, 1.062, 3.46], [2.827, 1.164, 10.397]], "Hf": [[4.408, 2.597, 6.579], [6.33, 7.48, 4.115], [7.637, 5.344, 1.896], [4.255, 4.743, 3.8], [7.348, 3.204, 4.258], [2.442, 10.022, 2.814], [0.979, 6.415, 2.895], [7.487, 1.172, 1.294], [1.165, 3.616, 8.672], [5.505, 3.305, 9.615], [8.786, 2.984, 7.283]], "O": [[2.47, 6.122, 4.54], [9.353, 2.478, 4.102], [8.625, 4.976, 3.702], [9.173, 0.529, 2.258], [2.427, 4.728, 9.864], [7.868, 4.542, 6.136], [1.395, 7.93, 6.791], [3.74, 3.203, 2.638], [0.378, 4.865, 1.806], [5.494, 3.541, 5.111], [6.827, 1.736, 3.112], [8.77, 0.918, 7.626], [7.616, 2.041, 5.905], [5.452, 0.655, 1.296], [6.814, 6.474, 7.872], [6.772, 2.918, 0.367], [3.164, 1.097, 5.819], [4.081, 9.405, 6.971], [8.79, 10.166, 4.957], [10.353, 7.449, 4.238], [9.034, 1.72, 10.551], [0.521, 0.915, 5.082], [6.181, 4.553, 2.92], [0.235, 4.876, 4.471], [2.04, 8.066, 2.347], [7.889, 7.332, 5.444], [4.144, 0.463, 3.46], [3.064, 3.776, 5.293], [5.333, 5.37, 10.044], [4.845, 6.73, 2.977], [2.581, 2.622, 7.656], [3.982, 2.505, 0.083], [7.13, 10.615, 10.112], [9.704, 8.999, 7.432], [2.637, 0.814, 1.408], [10.456, 7.343, 1.473], [1.138, 10.659, 7.491], [2.713, 9.34, 4.722], [9.72, 6.356, 6.857], [0.618, 6.918, 9.28], [1.398, 2.191, 10.104], [0.45, 10.109, 3.199], [5.111, 1.78, 8.385], [6.175, 7.874, 10.465], [3.235, 7.46, 10.618], [7.471, 3.354, 8.767], [7.05, 9.707, 2.021], [5.095, 4.251, 7.655], [5.689, 0.601, 6.179], [8.823, 3.661, 1.618], [3.407, 10.527, 9.544], [3.52, 6.97, 8.073], [7.915, 5.427, 10.673], [1.38, 5.157, 7.165], [5.348, 6.206, 5.446], [8.903, 9.068, 0.389], [0.63, 2.389, 2.624], [7.679, 7.213, 2.648], [4.204, 9.115, 1.961], [0.076, 2.734, 7.046], [5.613, 9.289, 4.319], [0.416, 9.361, 10.093], [9.92, 3.922, 9.107], [8.612, 7.499, 9.25], [2.817, 5.622, 2.04], [7.131, 9.42, 7.318]], "Ti": [[8.602, 3.473, 10.357], [8.299, 7.895, 7.443], [10.192, 3.714, 3.005], [10.232, 7.806, 10.462], [1.41, 1.4, 6.583], [7.744, 0.164, 6.213], [9.27, 6.149, 5.095], [3.669, 6.046, 9.554], [4.264, 10.458, 5.42], [3.623, 7.38, 1.668]], "Y": [[3.418, 7.529, 5.973], [2.152, 8.926, 8.786], [5.429, 10.411, 8.54], [0.245, 9.472, 5.624], [9.415, 10.613, 9.418], [2.076, 3.586, 1.175], [9.239, 9.075, 2.615]]}}, "run_times": ["melt and quench on the learned potential PET-MAD-S 1.6 (with VASP's single points, to correct its pressure), 6 runs (98 to 103 atoms): 5,067 to 11,330 s each on 4 vCPUs (AMD EPYC, Intel Xeon).", "r²SCAN+rVV10 relaxation in VASP, 6 runs (98 to 103 atoms): 380 to 2,079 s each on 16 vCPUs (AMD EPYC, Intel Xeon).", "r²SCAN response to a field in VASP, 4 runs (98 to 103 atoms): 1,486 to 2,116 s each on 16 vCPUs (AMD EPYC).", "r²SCAN+rVV10 force constants in VASP, 4 runs (98 to 103 atoms): 731 to 1,111 s each on 16 vCPUs (AMD EPYC, Intel Xeon).", "r²SCAN+rVV10 elastic constants in VASP, 6 runs (98 to 103 atoms): 1,258 to 2,578 s each on 16 vCPUs (AMD EPYC).", "HSE06 levels in VASP, 4 runs (98 to 103 atoms): 274 to 388 s each on 16 vCPUs (AMD EPYC).", "r²SCAN optical spectrum in VASP, 4 runs (98 to 103 atoms): 544 to 746 s each on 16 vCPUs (AMD EPYC, Intel Xeon)."]}